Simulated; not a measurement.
{"formula": "Cs2KZnF6", "space_group": "Fm-3m", "property": "optical response and colour of a metal", "method": {"name": "r²SCAN", "program": "dft", "known_error": "In our tests on 21 metals, its reflectance near 633 nm missed the measured one by 4 percentage points in the median, but by 19 to 28 in copper, TiN and AuAl₂, and in an earlier test by 38 in VN."}, "notes": ["The spectrum is that of independent particles, without local fields or spin–orbit coupling. The free electrons' damping isn't calculated, but taken as 0.1 eV. The transitions between bands are smeared by 0.1 eV, and their lifetimes, which would smooth peaks and dips, are left out.", "A reflectance is a flat surface's at normal incidence, and the colour is that of its mirror reflection in daylight. They and ε are means over polarisations. The film is free-standing and has that mean ε, and the sunlight is AM1.5G. The sphere is far smaller than the wavelength, and a value for a range is a mean over photon energy.", "These are the figures of the magnetic order that is given, and can change much with that order. The plasma energy and colour can be far off if the moments are false.", "The lowest plasmon is taken as the first energy at which ε₁ rises through zero with an ε₂ under 2, or under 5 if that zero is sharp. The strongest peak of energy loss can lie far higher.", "The remaining notes are on the crystal's structure and ground state.", "Without a U, r²SCAN can turn an insulating oxide or halide with moments into a metal.", "r²SCAN can give a metal moments that are too large, or that the real one lacks, and can choose the wrong order."], "caution": "The crystal's structure or ground state is in some doubt; see the notes after the results.", "values": {"unscreened_plasma_energy_of_free_electrons_eV": 0.89, "lowest_plasmon_eV": 0.62, "interband_onset_eV": null, "width_of_clear_window_above_plasmon_eV": 0.39, "reflectance_percent": {"450 nm": 25, "550 nm": 11, "633 nm": 6, "650 nm": 5}, "permittivity_at_633_nm": {"ε1": 2.7, "ε2": 0.01}, "interband_ε2": {"0.5 eV": 0.0, "0.75 eV": 0.01, "1 eV": 1.0, "1.25 eV": 1.2, "1.5 eV": 0.32, "2 eV": 0.0, "3 eV": 0.04, "5 eV": 0.0}, "colour_CIELAB": {"L*": 40, "a*": -6, "b*": -25, "C*": 26}, "sunlight_absorbed_by_an_opaque_piece_percent": 90, "daylight_through_a_10_nm_film_percent": 91, "absorption_of_a_small_sphere_in_water_um2_per_um3": {"400 to 700 nm": 11, "700 to 1350 nm": 3.3}, "mean_interband_ε2_from_800_to_2500_nm": 0.6}, "structure": {"cell": {"a": 9.001}, "sites": [["Cs", "8c", 0.25, 0.25, 0.25], ["K", "4a", 0, 0, 0], ["Zn", "4b", 0.5, 0.5, 0.5], ["F", "24e", 0.2836, 0, 0]], "relaxed_in": "r²SCAN", "starting_structure": "a calculated one from the Alexandria database"}, "ground_state": {"method": "r²SCAN", "program": "dft", "energy_above_hull_meV_per_atom": 0, "magnetic_order": "ferromagnetic", "kind_of_order_is_decided_in_this_method": false}, "notes_on_the_results": {"notes": ["With the transitions between bands, the lowest plasmon lies at 0.62 eV, where the mean ε₁ rises through zero and ε₂, with the free electrons' part, is 0.33.", "Up to 8 eV, the mean ε₂ of the transitions between bands has local peaks of 1.6 at 1.2 eV and 4.8 at 2.6 eV. It is already over 1 at 0.3 eV, the lowest energy that is looked at, so no onset is given. But it falls under 1 higher up. Counting only energies below 5 eV, it stays there longest from 2.86 eV, and that stretch ends at 9.56 eV. It stays under 1 from the plasmon up to 1.00 eV, which is a clear window of 0.39 eV.", "Between 0.5 and 5 eV, a small sphere of it in water absorbs with its most prominent peak at 2.72 eV, where its cross-section for each volume is 44 μm² per μm³ and ε is −0.30 + 2.7i. The sphere's plasmon needs ε₁ near −3.5 and a small ε₂.", "The remaining notes are on the crystal's structure and ground state.", "The magnetic order is undecided, since the lowest states are too close to rank with confidence.", "The Zn ions lie on a symmetry axis and, by a rough count from the net moment, may have their d level partly filled. Uniform strains that split it led to no clearly lower state, but no run started from a Jahn–Teller distortion that alternates from ion to ion. So r²SCAN could have missed a gap that needs such a distortion, or an order of the orbitals or charges."]}, "run_times": {"this_property": ["r²SCAN single point with independent-particle optics (10 atoms, 8×8×8 k-mesh, 95 bands, k·p interpolation between the k-points, spin-polarised): 2.1 min on 4 vCPUs (Intel Xeon)."]}}